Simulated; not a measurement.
{"formula": "K3TlF4", "space_group": "Amm2", "property": "relaxed structure and formation energy", "method": {"name": "r²SCAN", "program": "our DFT code", "known_error": "On oxides and halides in our tests, it missed measured formation enthalpies by 0.07 eV per atom and volumes by 1% on average. Its competing phases and elements may have used any of our builds. Put on one zero, their energies agreed within 0.13 meV per atom in nine of ten, but about one magnetic run in fifty ended in another state."}, "notes": ["A learned potential took the relaxation's first steps, and DFT finished it. No distortion of lower symmetry was looked for, except any that an order of spins or orbitals brings, so the crystal may be unstable against one.", "The values with spin–orbit coupling rest on a further run, with no atom moved. All the others leave it out. In our tests on six compounds, our DFT code and VASP differed by 0.01 eV per atom on average in the coupling's effect on the formation energy.", "The hull is built from a list of measured and predicted phases of these elements, in the same method. Most of those were relaxed by a learned potential and then loosely by DFT, which in a few left the potential's cell as it was.", "Without spin–orbit coupling, which lowers free atoms of Tl, Pb, Bi and Po, the cohesive energy is too high.", "A label such as K1 counts that element's sites, in the structure's order.", "The formation energy is relative to bcc K, hcp Tl and F₂ molecules.", "Without spin–orbit coupling, the gap in r²SCAN of a halide of Tl or Pb is typically about 10% too narrow.", "With spin–orbit coupling a gap in r²SCAN is usually too narrow, so it needn't be nearer the real one than the gap without."], "structure": {"cell": {"a": 5.379, "b": 7.663, "c": 7.616}, "sites": [["K", "2a", 0, 0, 0], ["K", "4e", 0.5, 0.2477, 0.247], ["Tl", "2a", 0, 0, 0.5114], ["F", "2b", 0.5, 0, 0.4943], ["F", "2b", 0.5, 0, 0.9939], ["F", "4d", 0, 0.228, 0.2675]], "relaxed_in": "r²SCAN", "before_relaxation": {"source": "a calculated one from the Open Quantum Materials Database", "space_group": "Pm", "cell": {"a": 5.306, "b": 5.216, "c": 5.467, "beta": 90.16}, "sites": [["K", "1a", 0, 0, 0], ["K", "1a", 0.496, 0, 0.5065], ["K", "1b", 0.0025, 0.5, 0.509], ["Tl", "1b", 0.515, 0.5, 0.0275], ["F", "1a", 0.4978, 0, 0.9993], ["F", "1a", 0.9961, 0, 0.4988], ["F", "1b", 0.0289, 0.5, 0.0039], ["F", "1b", 0.5001, 0.5, 0.5552]]}}, "values": {"formation_energy_eV_per_atom": -2.65, "energy_above_hull_meV_per_atom": 17, "cohesive_energy_eV_per_atom": 3.67, "band_gap_eV": 4.02, "gap_is_direct": false, "least_direct_gap_eV": 4.53, "density_g_per_cm3": 4.21, "volume_Å3_per_atom": 19.62, "magnetic_order": "none", "formation_energy_with_spin_orbit_eV_per_atom": -2.629, "band_gap_with_spin_orbit_eV": 3.6, "least_direct_gap_with_spin_orbit_eV": 3.61, "dimensions_of_bonding": 3, "is_polar": true, "nearest_neighbours_Å": {"Tl–F": 2.55, "K–F": 2.67}, "neighbours": {"K1": "6 F (2 at 2.68, 2 at 2.69 and 2 at 2.73 Å) [KF₆ octahedron, angles 81 to 99°]", "K2": "6 F at 2.67 to 2.73 Å [KF₆ octahedron, angles 85 to 95°]", "Tl": "6 F (2 at 2.55, 2 at 2.69 and 2 at 2.85 Å) [TlF₆ octahedron, uneven bonds, angles 86 to 94°]", "F1": "4 K (2 at 2.67 and 2 at 2.73 Å) and 2 Tl at 2.69 Å", "F2": "6 K (2 at 2.69, 2 at 2.70 and 2 at 2.71 Å)", "F3": "2 Tl at 2.55 and 2.85 Å and 4 K (1 at 2.68, 2 at 2.70 and 1 at 2.73 Å)"}, "shortest_distances_of_other_pairs_Å": {"K–Tl": 3.72, "K–K": 3.79}, "lowest_mixture_of_other_formulas": [{"formula": "KF", "space_group": "Fm-3m", "share_of_atoms": 0.75, "formation_energy_eV_per_atom": -2.929, "structure_is_from": "the Materials Project"}, {"formula": "TlF", "space_group": "Pbcm", "share_of_atoms": 0.25, "formation_energy_eV_per_atom": -1.882, "structure_is_from": "the Materials Project"}], "energy_above_that_mixture_meV_per_atom": 17}, "notes_on_the_results": {"notes": ["The crystal's relaxation began in space group Pm with 8 atoms in the primitive cell, and ended within 0.03 Å of the higher symmetry of space group Amm2.", "Through its 6 F, Tl shares corners with 6 Tl (Tl–F–Tl 174 to 176°). That count leaves out K.", "Another structure of this formula, one from OQMD in space group P4mm, is level with the crystal, and has nearly the same volume.", "No moments survive from a start with parallel spins.", "The band gap is indirect, from the zone-boundary point k = (0.5, 1, 0) to the zone-boundary point k = (0, 0.5, 0.5). The least direct gap lies at the zone-boundary point k = (0.5, 1, 0). Here k is in the reciprocal axes of the conventional cell."]}, "run_times": {"relaxation_and_ground_state": ["The learned potential PET-MAD, first guess at the structure, which DFT may not use (8 atoms): 11 s on 4 vCPUs (AMD EPYC).", "Our DFT code, r²SCAN single point, 2 runs (8 atoms): 10 s (36 k-points) and 14 s (54 k-points, spin-polarised) on 4 vCPUs (Intel Xeon).", "Our DFT code, r²SCAN relaxation, 2 runs (8 atoms, 54 k-points): 9 s (2 steps) and 24 s (7 steps) on 4 vCPUs (Intel Xeon).", "Our DFT code, r²SCAN relaxation (8 atoms, 250 k-points, 2 steps): 12 s on 16 vCPUs (Intel Xeon).", "Our DFT code, r²SCAN single point with band energies, 3 runs (8 atoms, 54 k-points): from 10 s (bands at 10 k-points) to 32 s (bands at 127 k-points) on 4 vCPUs (Intel Xeon), summing to 62 s.", "Our DFT code, r²SCAN+SOC single point with band energies (8 atoms, 36 k-points, bands at 12 k-points): 25 s on 4 vCPUs (Intel Xeon).", "Our DFT code, r²SCAN+SOC single point with band energies (8 atoms, 36 k-points, with a search for the band edges over many further k-points): 5 s on 16 vCPUs (AMD EPYC).", "Together these used 15 vCPU-minutes."]}}